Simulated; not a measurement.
{"formula": "Ba2Au3Ge", "space_group": "Pmm2", "property": "plasma frequency and Fermi velocity", "method": {"name": "r²SCAN", "program": "The DFT code and BoltzTraP2 26.3.1", "known_error": "In our tests on 28 metals, its plasma frequencies missed the measured ones by 13% in the median and were mostly too high, most of all in the magnets Fe and FeSn, at 1.7 and 2.6 times the measured."}, "notes": ["BoltzTraP2 interpolated the bands from 544 irreducible k-points. The sums over the Fermi surface are at 300 K, without spin–orbit coupling. The plasma frequency is Drude's, unscreened. All electrons are taken to have one mean free path λ, which isn't calculated. Correlations that make electrons heavier are left out."], "values": {"plasma_frequency_eV": 3.22, "rms_fermi_velocity_1e5_m_per_s": 4.82, "resistivity_times_mean_free_path_1e-16_ohm_m2": 24.5, "lowest_plasma_frequency_eV": 2.83, "highest_plasma_frequency_eV": 3.87, "resistivity_times_mean_free_path_along_best_axis_1e-16_ohm_m2": 19.4, "resistivity_times_mean_free_path_along_worst_axis_1e-16_ohm_m2": 32.0}, "structure": {"cell": {"a": 4.442, "b": 4.698, "c": 8.107}, "sites": [["Ba", "1a", 0, 0, 0], ["Ba", "1b", 0, 0.5, 0.4883], ["Au", "1c", 0.5, 0, 0.3318], ["Au", "1c", 0.5, 0, 0.6848], ["Au", "1d", 0.5, 0.5, 0.1352], ["Ge", "1d", 0.5, 0.5, 0.81]], "relaxed_in": "r²SCAN", "starting_structure": "a calculated one from the Alexandria database"}, "ground_state": {"method": "r²SCAN", "program": "dft", "energy_above_hull_meV_per_atom": 46, "magnetic_order": "none"}, "notes_on_the_results": {"notes": ["The plasma frequency is 3.87 eV along c, 2.84 along a and 2.83 along b, with a root mean square of 3.22. On their own k-mesh, these sums have 0.48 states per eV and atom at the Fermi level.", "The resistivity times λ is 19.4 × 10⁻¹⁶ Ω m² along c, 25.3 along a and 32.0 along b, with a harmonic mean of 24.5."]}, "run_times": {"this_property": ["r²SCAN single point with band energies (6 atoms, 280 k-points, bands at 90 k-points): 16 s on 4 vCPUs (AMD EPYC).", "r²SCAN single point with band energies, 4 runs (6 atoms, 280 k-points): from 10 s (bands at 210 k-points) to 18 s (bands at 320 k-points) on 16 vCPUs (AMD EPYC), summing to 59 s.", "BoltzTraP2, band interpolation and Boltzmann transport, 3 runs (6 atoms, 5 bands): from 4 s (90 irreducible k-points) to 6 s (544 irreducible k-points) on 4 vCPUs (AMD EPYC), summing to 14 s.", "Together these used 18 vCPU-minutes."]}}